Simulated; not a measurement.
{"formula": "MgIn4SnSe8", "space_group": "R3m", "property": "relaxed structure and formation energy", "method": {"name": "r²SCAN+rVV10", "program": "dft"}, "notes": ["A learned potential took the relaxation's first steps, and DFT finished it. No distortion of lower symmetry was looked for, except any that an order of spins or orbitals brings, so the crystal may be unstable against one.", "The values with spin–orbit coupling rest on a further run, with no atom moved. All the others leave it out.", "The hull is built from a list of measured and predicted phases of these elements, in the same method. Most of those were relaxed by a learned potential and then loosely by DFT, which in a few left the potential's cell as it was.", "The states at the Fermi level are averaged over about 0.1 eV.", "A label such as In1 counts that element's sites, in the structure's order.", "The formation energy is relative to hcp Mg, fcc In, grey Sn and trigonal Se.", "Our list of phases has no other structure of this formula, so none was compared."], "structure": {"cell": {"a": 8.138, "c": 19.693}, "sites": [["Mg", "3a", 0, 0, 0], ["In", "3a", 0, 0, 0.2416], ["In", "9b", 0.17, 0.83, 0.4549], ["Sn", "3a", 0, 0, 0.6271], ["Se", "3a", 0, 0, 0.3793], ["Se", "3a", 0, 0, 0.8666], ["Se", "9b", 0.1627, 0.8373, 0.7134], ["Se", "9b", 0.1756, 0.8244, 0.2001]], "relaxed_in": "r²SCAN+rVV10", "before_relaxation": {"source": "a calculated one from the Alexandria database", "space_group": "R3m", "cell": {"a": 8.256, "c": 19.988}, "sites": [["Mg", "3a", 0, 0, 0], ["In", "3a", 0, 0, 0.242], ["In", "9b", 0.1702, 0.8298, 0.4545], ["Sn", "3a", 0, 0, 0.6258], ["Se", "3a", 0, 0, 0.3798], ["Se", "3a", 0, 0, 0.8661], ["Se", "9b", 0.1618, 0.8382, 0.7124], ["Se", "9b", 0.176, 0.824, 0.1994]]}}, "values": {"formation_energy_eV_per_atom": -0.702, "energy_above_hull_meV_per_atom": 66, "cohesive_energy_eV_per_atom": 3.38, "band_gap_eV": 0.0, "states_at_fermi_level_per_eV_per_atom": 0.27, "unenhanced_sommerfeld_coefficient_mJ_per_K2_per_mol_of_atoms": 0.64, "density_g_per_cm3": 5.44, "volume_Å3_per_atom": 26.89, "magnetic_order": "none", "formation_energy_with_spin_orbit_eV_per_atom": -0.699, "band_gap_with_spin_orbit_eV": 0.0, "states_at_fermi_level_with_spin_orbit_per_eV_per_atom": 0.27, "dimensions_of_bonding": 3, "is_polar": true, "nearest_neighbours_Å": {"Mg–Se": 2.57, "In–Se": 2.61, "Sn–Se": 2.86}, "neighbours": {"Mg": "4 Se (3 at 2.57 and 1 at 2.63 Å) [MgSe₄ tetrahedron]", "In1": "4 Se (3 at 2.61 and 1 at 2.71 Å) [InSe₄ tetrahedron]", "In2": "6 Se at 2.73 to 2.82 Å [InSe₆ octahedron, angles 84 to 94°]", "Sn": "6 Se (3 at 2.86 and 3 at 2.89 Å) [SnSe₆ octahedron, angles 84 to 94°]", "Se1": "4 In (1 at 2.71 and 3 at 2.82 Å)", "Se2": "1 Mg at 2.63 Å and 3 In at 2.77 Å", "Se3": "1 Mg at 2.57 Å, 2 In at 2.73 Å and 1 Sn at 2.86 Å", "Se4": "3 In (1 at 2.61 and 2 at 2.78 Å) and 1 Sn at 2.89 Å"}, "shortest_distances_of_other_pairs_Å": {"In–Sn": 3.92, "In–In": 3.99}, "lowest_mixture_of_other_formulas": [{"formula": "MgIn2Se4", "space_group": "P-1", "share_of_atoms": 0.5, "formation_energy_eV_per_atom": -0.918, "structure_is_from": "the Materials Project"}, {"formula": "In2Se3", "space_group": "I4_1/amd", "share_of_atoms": 0.357, "formation_energy_eV_per_atom": -0.674, "structure_is_by_analogy": true}, {"formula": "SnSe", "space_group": "Pnma", "share_of_atoms": 0.143, "formation_energy_eV_per_atom": -0.478, "structure_is_from": "the Materials Project"}], "energy_above_that_mixture_meV_per_atom": 66}, "notes_on_the_results": {"notes": ["Through its 4 Se, Mg shares corners with 9 In and 3 Sn. Through its 4 Se, In1 shares corners with 9 In (In–Se–In 122°) and 3 Sn. Through its 6 Se, In2 shares edges with 4 In and 2 Sn, and corners with 3 Mg and 3 In (In–Se–In 122°). Through its 6 Se, Sn shares edges with 6 In, and corners with 3 Mg and 3 In.", "No moments survive from a start with parallel spins. The first, coarse run had moments, which died in the relaxation."], "on_the_method": {"known_error": "On compounds with a large volume per atom in our tests, it missed measured formation enthalpies by 0.06 eV per atom and volumes by 1.7% on average. Its competing phases and elements may have used any of our builds. Put on one zero, their energies agreed within 0.13 meV per atom in nine of ten, but about one magnetic run in fifty ended in another state."}}, "run_times": {"relaxation_and_ground_state": ["The learned potential PET-MAD, first guess at the structure, which DFT may not use (14 atoms): 11 s on 4 vCPUs (Intel Xeon).", "r²SCAN+rVV10 single point, 2 runs (14 atoms): 20 s (108 k-points, light settings) and 29 s (3×3×3 k-mesh, spin-polarised) on 4 vCPUs (AMD EPYC).", "r²SCAN+rVV10 single point, 2 runs (14 atoms): 12 s (108 k-points, spin-polarised, light settings) and 15 s (6×6×6 k-mesh) on 16 vCPUs (AMD EPYC).", "r²SCAN+rVV10 relaxation, 2 runs (14 atoms, 5×5×5 k-mesh, spin-polarised, 6 steps): 34 to 40 s each on 16 vCPUs (AMD EPYC).", "r²SCAN+rVV10 single point with band energies (14 atoms, 5×5×5 k-mesh, bands at 65 k-points): 21 s on 16 vCPUs (AMD EPYC).", "r²SCAN+rVV10 single point with density of states (14 atoms, 4×4×4 k-mesh, 8×8×8 k-mesh for the density of states): 19 s on 16 vCPUs (AMD EPYC).", "r²SCAN+rVV10+SOC single point with density of states (14 atoms, 4×4×4 k-mesh, 8×8×8 k-mesh for the density of states): 62 s on 16 vCPUs (AMD EPYC).", "Together these used 58 vCPU-minutes."]}}